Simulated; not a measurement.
{"formula": "La2Pd4InGe3", "space_group": "P-4m2", "property": "optical response and colour of a metal", "method": {"name": "r²SCAN", "program": "dft", "known_error": "In our tests on 21 metals, its reflectance near 633 nm missed the measured one by 4 percentage points in the median, but by 19 to 28 in copper, TiN and AuAl₂, and in an earlier test by 38 in VN."}, "notes": ["The spectrum is that of independent particles, without local fields or spin–orbit coupling. The free electrons' damping isn't calculated, but taken as 0.1 eV. The transitions between bands are smeared by 0.1 eV, and their lifetimes, which would smooth peaks and dips, are left out.", "A reflectance is a flat surface's at normal incidence, and the colour is that of its mirror reflection in daylight. They and ε are means over polarisations. The film is free-standing and has that mean ε, and the sunlight is AM1.5G. The sphere is far smaller than the wavelength, and a value for a range is a mean over photon energy. The dip is the lowest clear local minimum from 390 to 750 nm, and its place is only rough.", "r²SCAN misplaces the f levels of La, so the transitions from or to them are unreliable.", "The lowest plasmon is taken as the first energy at which ε₁ rises through zero with an ε₂ under 2, or under 5 if that zero is sharp. The strongest peak of energy loss can lie far higher. Over 8 eV ε₁ often grazes zero, so the plasmon can be many eV wide, and another zero could have counted. Its energy hasn't been tested against measurement."], "structure": {"cell": {"a": 4.36, "c": 10.627}, "sites": [["La", "2g", 0, 0.5, 0.2418], ["Pd", "1a", 0, 0, 0], ["Pd", "1b", 0.5, 0.5, 0], ["Pd", "2g", 0, 0.5, 0.6439], ["In", "1c", 0.5, 0.5, 0.5], ["Ge", "1d", 0, 0, 0.5], ["Ge", "2g", 0, 0.5, 0.8767]], "relaxed_in": "r²SCAN", "starting_structure": "a calculated one from the Alexandria database"}, "values": {"unscreened_plasma_energy_of_free_electrons_eV": 4.38, "least_unscreened_plasma_energy_over_polarisations_eV": 3.46, "polarisation_of_plasmon_and_onset": "across c", "lowest_plasmon_eV": 12.83, "interband_onset_eV": null, "reflectance_percent": {"450 nm": 39, "550 nm": 52, "633 nm": 52, "650 nm": 53}, "permittivity_at_633_nm": {"ε1": -2.9, "ε2": 14}, "dip_in_reflectance": {"wavelength_nm": 420, "reflectance_percent": 35}, "interband_ε2": {"0.5 eV": 72, "0.75 eV": 40, "1 eV": 24, "1.25 eV": 17, "1.5 eV": 15, "2 eV": 14, "3 eV": 8.4, "5 eV": 7.8}, "plasmonic_quality_−ε1/ε2_at_633_nm": 0.21, "colour_CIELAB": {"L*": 76, "a*": -2, "b*": 12, "C*": 12}, "sunlight_absorbed_by_an_opaque_piece_percent": 40, "daylight_through_a_10_nm_film_percent": 36, "width_of_hyperbolic_range_eV": 0.0, "absorption_of_a_small_sphere_in_water_um2_per_um3": {"400 to 700 nm": 24, "700 to 1350 nm": 7.1}, "mean_interband_ε2_from_800_to_2500_nm": 29}, "ground_state": {"method": "r²SCAN", "program": "dft", "energy_above_hull_meV_per_atom": 13, "magnetic_order": "none"}, "notes_on_the_results": {"notes": ["The free electrons' plasma energy is 4.38 eV (4.8 across c and 3.5 along c). The plasmon is given for light polarised across c, where the crystal conducts best. That polarisation's ε₁ first rises through zero at 2.87 eV, but with an ε₂ of 7.1 that is too damped to count as a plasmon. The lowest zero that is sharp, or has little loss, is the plasmon at 12.83 eV.", "Up to 8 eV, the mean ε₂ of the transitions between bands has a local peak of 9.5 at 4.0 eV. For light polarised across c, the ε₂ of the transitions between bands is already over 1 at 0.3 eV, the lowest energy that is looked at, so no onset is given. A clear window, in which it stays under 1 just above the plasmon, is looked for only where the plasmon lies under 5 eV.", "At 633 nm, depending on the polarisation, it reflects 55% across c and 47% along c, a contrast of 8 points.", "Between 0.5 and 5 eV, a small sphere of it in water absorbs with its most prominent peak at 2.77 eV, where its cross-section for each volume is 32 μm² per μm³ and ε is −1.4 + 7.2i for the polarisation that absorbs most. By 5 eV that cross-section has risen further, to 56. The sphere's plasmon needs ε₁ near −3.5 and a small ε₂.", "From 4.86 eV to 5.99 eV, ε₁ is negative for one polarisation and positive for another, and that is the widest of several such stretches. But to count as hyperbolic it has to be larger in size than ε₂ in both, and no such range is 0.05 eV wide. Within that stretch it comes nearest at 5.04 eV, where ε is 0.60 + 6.7i across c and −1.7 + 9.8i along c."]}, "run_times": {"this_property": ["r²SCAN single point with independent-particle optics (10 atoms, 294 k-points, 147-point k-mesh for the optics, 181 bands, k·p interpolation between the k-points): 1.8 min on 4 vCPUs (AMD EPYC)."]}}